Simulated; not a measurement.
{"step": "Al(N(CH3)2)2(EtCp)* → Al(N(CH3)2)2* + (EtCp)*", "abbreviations": {"EtCp": "ethylcyclopentadienyl, C7H9"}, "face": "NiAl(110)", "about": "Part of a network of reactions for the thermal atomic layer deposition of NiAl on itself. The slab was cut from the crystal at rev-vdW-DF2's lattice (a = 2.881 Å), and is 6.2 Å thick, with its lowest 50% of atoms held and Al and Ni outermost. In rev-vdW-DF2 it had the lowest surface energy of 8 endings of 5 low-index faces that aren't polar, each in its smallest cell, at chemical potentials midway between those of the film's equilibria with its two neighbouring solids. In rev-vdW-DF2's tests of this slab with Cl, CO and an adatom, a finer k-mesh than the energies' moved an energy of adsorption by up to 0.02 eV (1.2%), a wider cell (where the site was the same) by 0.01 eV (1.1%), and more held layers by 0.04 eV (2.9%), where the percentages are of those energies' mean size.", "method": "Plane-wave PAW DFT in our DFT code. rev-vdW-DF2 made the structures and vibrations, from starts that learned potentials proposed, and r²SCAN+rVV10, optB88-vdW and RPBE are single points on those structures. optB88-vdW is close kin to rev-vdW-DF2, so their agreement shows little, and RPBE has no dispersion, so it binds large fragments too weakly. A star marks what is adsorbed. Each fragment is alone in its cell on a clean face, where a film that grows is crowded and rough. Energies are electronic, with no zero-point energy unless they say so. The slab is Al56Ni56, with its lowest 56 atoms held, in a cell of 1.64 nm² by 25 Å, with a dipole correction. Its k-mesh is 2×2 shifted for structures and 3×3 for energies, which are extrapolated from a Gaussian smearing of 0.2 eV. Each energy had a search for lower electronic states. rev-vdW-DF2's also tested for a magnet, and the other methods have spin only where it found one. Wavenumbers are with the slab held still, so by the reduced mass the stretch of a bond to one of its atoms is too low, by up to about half where that atom is much the lighter. Reactants and products are each at their lowest found, and apart, from runs that aren't among those timed here. Free molecules and solids were relaxed in rev-vdW-DF2 too, in cells and meshes of their own, and each method has one cutoff for them and the slab. Atoms count as bonded within 1.22 times the sum of their covalent radii plus 0.1 Å, and hollows of different stacking aren't told apart.", "search": "The learned potential PET-MAD began 32 scans, and refined the lowest, which it also tried at 24 other places. Another learned potential climbed from 32 copies of the lowest tops. DFT tried 2 of the lowest paths, and a lower one may exist. Moves between sites and conformers are taken to be faster than the step. One calculator jumped between all these structures, which is the likely cause of any warning on its trajectory's energy.", "known_errors": ["Against 15 barriers of small molecules on Ru, Rh, Ir and NiAl, derived from measurements (three are those of functionals that match molecular beams, one of them RPBE), the mean absolute error was 0.41 eV (46% of the mean size) in rev-vdW-DF2, 0.50 (55%) in r²SCAN+rVV10, 0.35 (39%) in optB88-vdW and 0.16 (18%) in RPBE. On average rev-vdW-DF2 put the 7 from the gas 0.56 eV (77%) too low, the 5 splittings on the surface 0.29 eV (31%) too low and the 3 recombinations 0.28 eV (22%) too high. In rev-vdW-DF2, 29 differences between them of over 0.2 eV (0.87 on average) were 58% off, and 86% had the right sign. So rev-vdW-DF2 missed our pass mark (0.2 eV and 25%, with differences under 50% off and 85% right in sign). RPBE met it. Trends between faces are barely tested. No measured case had a halogen, a precursor or a large ligand, or was on Mo or a silicide.", "In all 26 whole reactions that were checked against tabulated enthalpies (of metal halides, carbonyls and RuO₄), all four methods put the way from the gaseous precursor to the film too far uphill, by a mean 1.6 to 1.9 eV a molecule (47% to 57% of the mean size). Their spread doesn't show this error, and how it's shared among the steps is unknown.", "A random 162 steps were searched again on PET-MAD alone, about three times as hard and from another seed. In rev-vdW-DF2 its top was over 0.1 eV lower (about 14% of a typical barrier) in 24, and that much higher in 11. Only 10 of the lower ones were converged saddles that lead to the products, and those were at most 0.5 eV lower.", "As a test of the program alone, VASP made r²SCAN+rVV10 single points on the same structures for 1099 steps of smaller fragments without spin. Its barriers differed from our DFT code's by a mean 0.004 eV (0.6% of their mean size), and by at most 0.03."], "outcome": "The top is a saddle that was converged on DFT's forces, with a negative curvature along its mode. DFT relaxations from its two sides gave the structures before and after it. Those could stop at 0.05 eV/Å, so either may be a shelf and no true minimum.", "top_above_the_reactants_eV": {"rev-vdW-DF2": 0.66, "r²SCAN+rVV10": 0.59, "optB88-vdW": 0.83, "RPBE": 0.71, "range": "0.24 eV, 34% of their mean size (0.24 eV without RPBE)"}, "top_above_the_free_molecule_eV": {"rev-vdW-DF2": -1.92, "r²SCAN+rVV10": -2.17, "optB88-vdW": -1.89, "RPBE": 0.39, "range": "2.56 eV, 161% of their mean size (0.28 eV without RPBE)", "signs": "differ, but only by RPBE's"}, "reaction_energy_eV": {"rev-vdW-DF2": -0.01, "r²SCAN+rVV10": -0.21, "optB88-vdW": 0.27, "RPBE": 0.03, "range": "0.48 eV, 369% of their mean size (0.48 eV without RPBE)", "signs": "differ"}, "rates": {"about": "By transition-state theory, at kT/h over the highest in free energy of the top and the two sides, with no tunnelling, diffusion or count of equivalent paths. Where two fragments meet, a constant is per site, and is to be multiplied by both coverages. The adsorbate's atoms vibrate harmonically on a rigid slab, with imaginary modes and those under 50 cm⁻¹ raised to that, which understates the entropy of what is loosely bound.", "°C": [200, 300, 400], "forward": {"rev-vdW-DF2_zero_point_change_to_the_top_eV": -0.1, "rev-vdW-DF2_prefactor_over_the_top_at_300_°C_per_s": "5.9e+13", "log10_rate_constant_per_s": {"rev-vdW-DF2": [7.7, 8.9, 9.7], "r²SCAN+rVV10": [8.5, 9.5, 10.2], "optB88-vdW": [5.9, 7.3, 8.4], "RPBE": [7.2, 8.4, 9.3], "range": [2.6, 2.2, 1.8], "range_without_RPBE": [2.6, 2.2, 1.8]}}, "backward": {"rev-vdW-DF2_zero_point_change_to_the_top_eV": -0.02, "rev-vdW-DF2_prefactor_over_the_top_at_300_°C_per_s": "1.5e+13", "log10_rate_constant_per_s": {"rev-vdW-DF2": [6.3, 7.5, 8.4], "r²SCAN+rVV10": [4.9, 6.3, 7.4], "optB88-vdW": [7.4, 8.4, 9.1], "RPBE": [6.2, 7.4, 8.3], "range": [2.5, 2.1, 1.7], "range_without_RPBE": [2.5, 2.1, 1.7]}}, "from_the_gas": {"about": "Of an ideal gas that is trapped at every collision, and then either leaves or takes this step, on 15 sites a nm².", "collisions_per_site_and_s_at_10_Pa": [5600.0, 5100.0, 4700.0], "log10_chance_per_collision": {"rev-vdW-DF2": [0.0, 0.0, 0.0], "r²SCAN+rVV10": [0.0, 0.0, 0.0], "optB88-vdW": [0.0, 0.0, 0.0], "RPBE": [-11.4, -10.6, -10.0], "range": [11.4, 10.6, 10.0], "range_without_RPBE": [0.0, 0.0, 0.0]}}}, "in_rev-vdW-DF2": {"apart": {"Al(N(CH3)2)2(EtCp)*": "Al to 2 Al and 1 Ni; N to 1 Al (×2)", "Al(N(CH3)2)2*": "Al to 2 Al and 2 Ni; N to 1 Al (×2)", "(EtCp)*": "C to 1 Al; C to 1 Ni (×2); C to 1 Al and 1 Ni (×2)"}, "along_the_path": {"before": {"eV_against_the_top_on_the_structures_mesh": -0.1, "parting_Al1–C12_Å": 2.51, "bonded": "Al to 2 Al and 2 Ni; C to 1 Al; C to 1 Ni (×3); N to 1 Al"}, "top": {"eV_against_the_top_on_the_structures_mesh": 0.0, "parting_Al1–C12_Å": 3.07, "bonded": "Al to 2 Al and 2 Ni; C to 1 Al; C to 1 Ni (×2); N to 1 Al"}, "after": {"eV_against_the_top_on_the_structures_mesh": -0.54, "parting_Al1–C12_Å": 3.88, "bonded": "Al to 2 Al and 2 Ni; C to 1 Al (×2); C to 1 Ni; N to 1 Al"}}, "at_the_top": {"bonds_to_the_slab_Å": {"Al1–Ni(s)": [2.31, 2.82], "Al1–Al(s)": [2.77, 2.99], "C10–Al(s)": [2.42], "C12–Ni(s)": [2.25], "C14–Ni(s)": [2.14], "N31–Al(s)": [2.09]}, "own_bonds_Å": {"C2–C6": 1.53, "C6–C9": 1.5, "C9–C10": 1.41, "C10–C12": 1.46, "C12–C14": 1.47, "C9–C16": 1.43, "C14–C16": 1.43, "Al1–N22": 1.8, "C18–N22": 1.45, "N22–C23": 1.45, "Al1–N31": 1.96, "C27–N31": 1.48, "N31–C32": 1.49}, "bader_charge_e": -0.23, "bader_charges_e": {"Al1": 2.0, "C2": 0.03, "C6": 0.04, "C9": -0.04, "C10": -0.26, "C12": -0.18, "C14": -0.14, "C16": -0.13, "C18": 0.34, "N22": -1.41, "C23": 0.35, "C27": 0.3, "N31": -1.48, "C32": 0.28}, "work_function_eV": {"clean": 4.87, "with_it": 3.94}, "d_band_centre_of_the_bonded_atoms_when_clean_eV": -1.54, "largest_move_of_a_slab_atom_Å": 0.26, "wavenumbers_cm-1": "74i 52 55 65 73 75 83 97 117 122 139 169 173 180 181 189 213 220 226 230 243 256 261 290 295 313 367 384 419 437 504 527 560 603 630 665 741 747 761 803 835 881 897 968 969 983 990 1010 1042 1047 1050 1055 1070 1076 1081 1122 1127 1148 1172 1191 1195 1238 1250 1269 1296 1325 1351 1364 1380 1391 1396 1406 1412 1413 1418 1421 1431 1432 1440 1444 1446 1448 1462 1465 2764 2848 2855 2879 2885 2890 2898 2924 2940 2949 2954 2961 2967 2988 3007 3018 3020 3035 3054 3108 3111", "structure_Å": "Al1 0.00 0.00 1.95; C2 -7.29 -0.95 3.63; H3 -8.11 -0.30 3.97; H4 -6.98 -1.58 4.47; H5 -7.70 -1.60 2.84; C6 -6.14 -0.10 3.10; H7 -6.50 0.50 2.23; H8 -5.82 0.64 3.85; C9 -4.94 -0.88 2.66; C10 -3.66 -0.33 2.41; H11 -3.36 0.70 2.64; C12 -2.74 -1.38 2.04; H13 -1.77 -1.42 2.55; C14 -3.53 -2.62 2.01; H15 -3.09 -3.59 2.27; C16 -4.87 -2.27 2.37; H17 -5.66 -3.00 2.56; C18 -0.83 2.27 3.54; H19 -1.88 2.43 3.87; H20 -0.71 2.77 2.57; H21 -0.17 2.79 4.27; N22 -0.50 0.86 3.45; C23 -0.67 0.20 4.74; H24 -0.04 0.68 5.52; H25 -1.72 0.26 5.09; H26 -0.40 -0.86 4.69; C27 0.19 -2.93 2.97; H28 -0.79 -3.18 2.54; H29 0.84 -3.82 2.82; H30 0.08 -2.77 4.06; N31 0.79 -1.76 2.31; C32 2.12 -1.55 2.94; H33 2.60 -0.63 2.56; H34 2.00 -1.43 4.04; H35 2.79 -2.40 2.74; Al(s) -1.66 1.44 -0.08; Al(s) 0.80 -2.02 0.23; Ni(s) -1.75 -1.13 0.04; Ni(s) 0.68 0.57 -0.18; Al(s) -4.07 -0.16 0.03; Ni(s) -4.00 -2.80 -0.06"}}, "notes": ["Whatever has over nine atoms other than H is in a wider cell than the rest. Each energy is taken against its own cell's clean slab.", "No barrier was sought between the gas and its adsorbed state."], "run_times": ["a search for a fragment's poses with the learned potential PET-MAD (147 atoms): 2,095 s on 16 vCPUs (Intel Xeon).", "a search for a step's saddles with the learned potential PET-MAD (147 atoms): 3,153 s on 16 vCPUs (AMD EPYC).", "rev-vdW-DF2 search for a saddle and its ends in our DFT code, with the learned potential PET-MAD choosing the steps (147 atoms): 1,778 s on 16 vCPUs (AMD EPYC).", "rev-vdW-DF2 relaxation of a slab in our DFT code (112 atoms): 39 s on 16 vCPUs (AMD EPYC).", "rev-vdW-DF2 single point on a slab in our DFT code, with a search for lower electronic states, 3 runs (112 to 147 atoms): 30 to 1,524 s each on 16 vCPUs (AMD EPYC, Intel Xeon).", "r²SCAN+rVV10 single point on a slab in our DFT code, with a search for lower electronic states, 2 runs (112 to 147 atoms): 181 to 751 s each on 16 vCPUs (AMD EPYC, Intel Xeon).", "optB88-vdW single point on a slab in our DFT code, with a search for lower electronic states, 2 runs (112 to 147 atoms): 49 to 124 s each on 16 vCPUs (AMD EPYC, Intel Xeon).", "RPBE single point on a slab in our DFT code, with a search for lower electronic states, 2 runs (112 to 147 atoms): 39 to 67 s each on 16 vCPUs (AMD EPYC).", "searches for saddles and their ends with a learned potential, and not DFT (147 atoms): 41 s on one shared H100.", "rev-vdW-DF2 force constants of an adsorbate by finite differences in our DFT code, 6 runs (147 atoms): 978 to 3,565 s each on 16 vCPUs (AMD EPYC, Intel Xeon)."]}